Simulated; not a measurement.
{"formula": "Rb2UBrCl6", "space_group": "P1", "property": "refractive index and optical absorption", "method": {"name": "r²SCAN+U by independent particles, moved to HSE06's gap, without excitons, local fields, phonons or spin–orbit coupling", "program": "dft", "known_error": "We have no test on magnets, and in our tests on 54 other crystals with direct gaps over 1.2 eV, it missed the refractive index measured below the gap by 3% on average."}, "notes": ["Spin–orbit coupling, which is left out, splits a partly filled f shell, and may change the gap and this spectrum markedly.", "The onsets share the error of HSE06's gap. We have no test on such magnets, and in our tests on four magnetic dioxides of actinides HSE06 missed the measured gap by 0.3 eV on average.", "Coordinates of k are in the reciprocal axes of the conventional cell.", "The remaining notes are on the crystal's structure and ground state.", "The ground state's moments on uranium are the spins alone, without the orbital moments that spin–orbit coupling brings. The real moments on uranium, and their order, may be quite different, or they may vanish.", "In our tests on UO₂, CeO₂ and CeF₃, the gap in r²SCAN+U was about 1 to 3 eV too narrow (against the measured gaps in Chen and Kaltsoyannis, J. Phys. Chem. C 126, 11426, 2022; Lukens et al., Chemical Science, 2023; and Itoh et al., Journal of Luminescence, 2009).", "With spin–orbit coupling a gap in r²SCAN+U is usually too narrow, so it needn't be nearer the real one than the gap without.", "r²SCAN+U can choose the wrong magnetic order, or give one to a crystal that really has none."], "caution": "The crystal's structure or ground state is in some doubt; see the notes after the results.", "structure": {"cell": {"a": 6.549, "b": 7.219, "c": 9.143, "alpha": 107.34, "beta": 90.73, "gamma": 95.45}, "sites": [["Rb", "1a", 0, 0, 0], ["Rb", "1a", 0.508, 0.829, 0.5536], ["U", "1a", 1.0512, 0.3123, 0.4996], ["Br", "1a", 0.491, 0.9455, 0.9257], ["Cl", "1a", 0.1383, 0.9664, 0.3631], ["Cl", "1a", 0.2229, 0.4282, 0.2901], ["Cl", "1a", 0.3829, 0.3898, 0.6554], ["Cl", "1a", 0.7217, 0.2253, 0.3383], ["Cl", "1a", 0.8804, 0.1964, 0.709], ["Cl", "1a", 0.9648, 0.6611, 0.6271]], "relaxed_in": "r²SCAN+U (U = 1 eV on uranium)", "starting_structure": "a calculated one from the Alexandria database"}, "values": {"refractive_index_at_long_wavelengths": 1.69, "electronic_permittivity": 2.86, "refractive_index_at_589_nm": 1.54, "refractive_index_at_589_nm_by_polarisation": {"at 6° from c": 1.47, "at 25° from a": 1.5, "at 27° from b": 1.67}, "birefringence_at_long_wavelengths": 0.088, "birefringence_at_589_nm": 0.201, "abbe_number": null, "onset_of_direct_absorption_at_1_per_μm_eV": 1.7, "onset_above_band_gap_eV": 0.03, "onset_of_direct_absorption_at_10_per_μm_eV": 1.77, "direct_absorption_at_589_nm_per_μm": 3.8, "efficiency_of_an_ideal_solar_cell_0.5_μm_thick_by_direct_absorption_percent": 23.6}, "ground_state": {"method": "r²SCAN+U", "program": "dft", "energy_above_hull_meV_per_atom": 58, "magnetic_order": "ferromagnetic", "kind_of_order_is_decided_in_this_method": false}, "notes_on_the_results": {"notes": ["Every transition is moved up by 0.91 eV, which makes the least direct gap 1.70 eV, as in HSE06. The band gap in HSE06 is 1.67 eV, and without phonons nothing is absorbed between the two.", "The transition across r²SCAN+U's least direct gap, at the zone-boundary point k = (0, 0.5, 0), is forbidden or nearly so: its Kane energy 2|p|²/m is under 0.01 eV. No transition at that point up to 3.0 eV higher has a mean Kane energy of 1 eV. But absorption is strong just above that gap, so the transition across the least direct gap doesn't describe the edge.", "The polarisations' onsets lie close together: their spread, from where one reaches 1 per μm to where all do, is 0.05 eV.", "Up to 9 eV, the mean ε₂, smoothed by 0.1 eV, has 7 peaks, of which the lowest in energy and the most prominent are 1.2 at 1.9 eV, 1.7 at 4.4 eV, 3.1 at 6.0 eV and 2.8 at 7.9 eV.", "Light of 589 nm lies above the direct gap, so the index there is the real part of a complex one, which we haven't tested and which can change fast with the wavelength. The mean index doesn't rise from 656 nm to 486, where it is 1.87 and 1.67, so it has no Abbe number.", "Sunlight (AM1.5G) offers 23.3 mA/cm² above the band gap of 1.67 eV, of which a film 500 nm thick on a mirror, with no reflection at its front, absorbs 18.8. With only the radiative loss of a perfect absorber with that gap, a film's efficiency would be 23.6%. That is as uncertain as the absorption near the edge.", "The shift exceeds the gap that it corrects, so the strength of the absorption near the edge is uncertain. Where that absorption is strong, the index is uncertain too, even at long wavelengths. In a magnet one shift for all transitions is crude, and those within an ion's own shell, which colour many such crystals, are missing. With uranium, spin–orbit coupling could lower the edge by anything from almost nothing to about 1.2 eV, and no value from this spectrum is corrected for that. If p, d or f levels of uranium form a band edge, spin–orbit coupling mixes them, which can brighten a weak or forbidden transition, though not one that parity forbids. r²SCAN+U misplaces the f levels of uranium, so the transitions from or to them are unreliable.", "The remaining notes are on the crystal's structure and ground state.", "The crystal's relaxation moved far from the starting structure.", "The magnetic order is undecided, since the lowest states are too close to rank with confidence.", "The gap depends on the order: in r²SCAN+U and on the same k-points, another state, with opposed spins and no net moment, has a gap that is 0.06 eV wider."]}, "run_times": {"this_property": ["HSE06 single point with band energies, 2 runs (10 atoms, 24 k-points, bands at 5 k-points, spin-polarised): 11 to 17 min each on 16 vCPUs (Intel Xeon).", "PBEsol+U single point, 2 runs (10 atoms, 8 k-points, spin-polarised): 15 to 33 s each on 4 vCPUs (Intel Xeon).", "PBEsol+U search for the lowest filling of the orbitals (10 atoms, 8 k-points, spin-polarised, light settings): 2.0 min on 4 vCPUs (Intel Xeon).", "r²SCAN+U single point with independent-particle optics, 2 runs (10 atoms, 96 k-points, spin-polarised): 2.4 min (1 k-point for the optics, 31 empty bands) and 6.1 min (81 empty bands, k·p interpolation between the k-points) on 16 vCPUs.", "Together these used 10 vCPU-hours."]}}